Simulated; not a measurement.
{"formula": "Ti5Ru4In", "space_group": "P4/mmm", "property": "plasma frequency and Fermi velocity", "method": {"name": "r²SCAN", "program": "The DFT code and BoltzTraP2 26.3.1", "known_error": "In our tests on 28 metals, its plasma frequencies missed the measured ones by 13% in the median and were mostly too high, most of all in the magnets Fe and FeSn, at 1.7 and 2.6 times the measured."}, "notes": ["BoltzTraP2 interpolated the bands from 2189 irreducible k-points. The sums over the Fermi surface are at 300 K, without spin–orbit coupling. The plasma frequency is Drude's, unscreened. All electrons are taken to have one mean free path λ, which isn't calculated. Correlations that make electrons heavier are left out."], "values": {"plasma_frequency_eV": 2.14, "rms_fermi_velocity_1e5_m_per_s": 3.29, "resistivity_times_mean_free_path_1e-16_ohm_m2": 39.1, "lowest_plasma_frequency_eV": 0.98, "highest_plasma_frequency_eV": 2.52, "resistivity_times_mean_free_path_along_best_axis_1e-16_ohm_m2": 28.7, "resistivity_times_mean_free_path_along_worst_axis_1e-16_ohm_m2": 144}, "structure": {"cell": {"a": 3.073, "c": 16.217}, "sites": [["Ti", "1a", 0, 0, 0], ["Ti", "2g", 0, 0, 0.1886], ["Ti", "2g", 0, 0, 0.3754], ["Ru", "2h", 0.5, 0.5, 0.094], ["Ru", "2h", 0.5, 0.5, 0.283], ["In", "1d", 0.5, 0.5, 0.5]], "relaxed_in": "r²SCAN", "starting_structure": "a calculated one from the Alexandria database"}, "ground_state": {"method": "r²SCAN", "program": "dft", "energy_above_hull_meV_per_atom": 43, "magnetic_order": "none"}, "notes_on_the_results": {"notes": ["The plasma frequency is 2.52 eV in the ab plane and 0.98 along c, with a root mean square of 2.14. On their own k-mesh, these sums have 0.25 states per eV and atom at the Fermi level.", "The resistivity times λ is 28.7 × 10⁻¹⁶ Ω m² in the ab plane and 144 along c, with a harmonic mean of 39.1."]}, "run_times": {"this_property": ["r²SCAN single point with band energies (10 atoms, 324 k-points, bands at 63 k-points): 32 s on 4 vCPUs (Intel Xeon).", "r²SCAN single point with band energies, 9 runs (10 atoms, 324 k-points): from 7 s (bands at 144 k-points) to 22 s (bands at 1,095 k-points) on 16 vCPUs, summing to 2.0 min.", "BoltzTraP2, band interpolation and Boltzmann transport, 5 runs (10 atoms, 7 bands): from 4 s (63 irreducible k-points) to 37 s (2,189 irreducible k-points) on 4 vCPUs (AMD EPYC), summing to 59 s.", "Together these used 38 vCPU-minutes."]}}